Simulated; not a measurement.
{"formula": "MgMn5Cr(PO4)6", "space_group": "P1", "property": "electric field gradients and quadrupole couplings", "method": {"name": "r²SCAN+U (U = 1.7 eV on Mn and 1 eV on Cr)", "program": "dft", "known_error": "In our tests on 74 crystals, none a known magnet or with a U, 83 quadrupole couplings lay typically 10% from the measured ones, but small ones can be far off, and in four salts with nearly degenerate d orbitals Fe's Mössbauer splittings were mostly 1.6 to 3 times too large."}, "notes": ["The gradients are for atoms at rest. Vzz is the tensor's principal value of largest size. A coupling is the size of eQVzz/h, for the isotope's tabulated quadrupole moment Q (Stone, IAEA, INDC(NDS)-0833, 2021). A site's number counts its element's sites in the structure's order.", "The gradients are those of the magnetic state, whose order, uneven filling of the orbitals or slight distortion can give a site a gradient or an asymmetry that the structure's symmetry forbids. Where it makes a site's atoms differ, the largest is given. An NQR line leaves out the hyperfine field of that order, which would split it.", "The remaining notes are on the crystal's structure and ground state.", "In our tests on oxides, the gap in r²SCAN with a U missed measured ones by 0.5 eV on average, and was about as often too wide as too narrow.", "r²SCAN+U can choose the wrong magnetic order, or give one to a crystal that really has none."], "caution": "Some of these results are doubtful; see the notes after them.", "values": {"sites": {"Mg": {"Vzz_1e21_V_per_m2": 2.4, "asymmetry": 0.64, "isotope": "25Mg", "quadrupole_coupling_size_MHz": 11.6, "highest_NQR_line_MHz": 3.25}, "Mn1": {"Vzz_1e21_V_per_m2": -3.48, "asymmetry": 0.53, "Vzz_axis": "at 90° to its shortest bond (to O)", "isotope": "55Mn", "quadrupole_coupling_size_MHz": 27.8, "highest_NQR_line_MHz": 7.93}, "Mn2": {"Vzz_1e21_V_per_m2": 5.44, "asymmetry": 0.89, "Vzz_axis": "at 85° to its shortest bond (to O)", "isotope": "55Mn", "quadrupole_coupling_size_MHz": 43.4, "highest_NQR_line_MHz": 11.7}, "Mn3": {"Vzz_1e21_V_per_m2": -5.08, "asymmetry": 0.13, "Vzz_axis": "at 71° to its shortest bond (to O)", "isotope": "55Mn", "quadrupole_coupling_size_MHz": 40.5, "highest_NQR_line_MHz": 12.1}, "Mn4": {"Vzz_1e21_V_per_m2": -6.74, "asymmetry": 0.69, "Vzz_axis": "towards a neighbouring O", "isotope": "55Mn", "quadrupole_coupling_size_MHz": 53.7, "highest_NQR_line_MHz": 15.0}, "Mn5": {"Vzz_1e21_V_per_m2": 6.41, "asymmetry": 0.75, "Vzz_axis": "towards a neighbouring O", "isotope": "55Mn", "quadrupole_coupling_size_MHz": 51.2, "highest_NQR_line_MHz": 14.1}, "Cr": {"Vzz_1e21_V_per_m2": 2.16, "asymmetry": 0.87, "isotope": "53Cr", "quadrupole_coupling_size_MHz": 7.84, "highest_NQR_line_MHz": 4.39}, "P1": {"Vzz_1e21_V_per_m2": 2.45, "asymmetry": 0.95}, "P2": {"Vzz_1e21_V_per_m2": 0.83, "asymmetry": 0.46}, "P3": {"Vzz_1e21_V_per_m2": -1.73, "asymmetry": 0.34}, "P4": {"Vzz_1e21_V_per_m2": -1.79, "asymmetry": 0.79}, "P5": {"Vzz_1e21_V_per_m2": 1.18, "asymmetry": 0.73}, "P6": {"Vzz_1e21_V_per_m2": 3.14, "asymmetry": 0.7}, "O1": {"Vzz_1e21_V_per_m2": 9.93, "asymmetry": 0.7, "isotope": "17O", "quadrupole_coupling_size_MHz": 6.14, "highest_NQR_line_MHz": 1.71}, "O2": {"Vzz_1e21_V_per_m2": 8.75, "asymmetry": 0.27, "isotope": "17O", "quadrupole_coupling_size_MHz": 5.41, "highest_NQR_line_MHz": 1.6}, "O3": {"Vzz_1e21_V_per_m2": 9.08, "asymmetry": 0.8, "isotope": "17O", "quadrupole_coupling_size_MHz": 5.62, "highest_NQR_line_MHz": 1.54}, "O4": {"Vzz_1e21_V_per_m2": 9.02, "asymmetry": 0.23, "isotope": "17O", "quadrupole_coupling_size_MHz": 5.58, "highest_NQR_line_MHz": 1.66}, "O5": {"Vzz_1e21_V_per_m2": 10.9, "asymmetry": 0.17, "isotope": "17O", "quadrupole_coupling_size_MHz": 6.74, "highest_NQR_line_MHz": 2.01}, "O6": {"Vzz_1e21_V_per_m2": 10.6, "asymmetry": 0.36, "isotope": "17O", "quadrupole_coupling_size_MHz": 6.57, "highest_NQR_line_MHz": 1.92}, "O7": {"Vzz_1e21_V_per_m2": 9.51, "asymmetry": 0.51, "isotope": "17O", "quadrupole_coupling_size_MHz": 5.89, "highest_NQR_line_MHz": 1.69}, "O8": {"Vzz_1e21_V_per_m2": 11.6, "asymmetry": 0.17, "isotope": "17O", "quadrupole_coupling_size_MHz": 7.19, "highest_NQR_line_MHz": 2.14}, "O9": {"Vzz_1e21_V_per_m2": 12.1, "asymmetry": 0.12, "isotope": "17O", "quadrupole_coupling_size_MHz": 7.52, "highest_NQR_line_MHz": 2.25}, "O10": {"Vzz_1e21_V_per_m2": 9.31, "asymmetry": 0.82, "isotope": "17O", "quadrupole_coupling_size_MHz": 5.76, "highest_NQR_line_MHz": 1.57}, "O11": {"Vzz_1e21_V_per_m2": 9.85, "asymmetry": 0.69, "isotope": "17O", "quadrupole_coupling_size_MHz": 6.1, "highest_NQR_line_MHz": 1.7}, "O12": {"Vzz_1e21_V_per_m2": 9.82, "asymmetry": 0.8, "isotope": "17O", "quadrupole_coupling_size_MHz": 6.08, "highest_NQR_line_MHz": 1.66}, "O13": {"Vzz_1e21_V_per_m2": 10.0, "asymmetry": 0.87, "isotope": "17O", "quadrupole_coupling_size_MHz": 6.2, "highest_NQR_line_MHz": 1.67}, "O14": {"Vzz_1e21_V_per_m2": 9.69, "asymmetry": 0.9, "isotope": "17O", "quadrupole_coupling_size_MHz": 6.0, "highest_NQR_line_MHz": 1.61}, "O15": {"Vzz_1e21_V_per_m2": 9.69, "asymmetry": 0.45, "isotope": "17O", "quadrupole_coupling_size_MHz": 6.0, "highest_NQR_line_MHz": 1.73}, "O16": {"Vzz_1e21_V_per_m2": 12.3, "asymmetry": 0.1, "isotope": "17O", "quadrupole_coupling_size_MHz": 7.63, "highest_NQR_line_MHz": 2.28}, "O17": {"Vzz_1e21_V_per_m2": 9.39, "asymmetry": 0.3, "isotope": "17O", "quadrupole_coupling_size_MHz": 5.81, "highest_NQR_line_MHz": 1.71}, "O18": {"Vzz_1e21_V_per_m2": 9.56, "asymmetry": 0.83, "isotope": "17O", "quadrupole_coupling_size_MHz": 5.92, "highest_NQR_line_MHz": 1.61}, "O19": {"Vzz_1e21_V_per_m2": 9.96, "asymmetry": 0.02, "isotope": "17O", "quadrupole_coupling_size_MHz": 6.16, "highest_NQR_line_MHz": 1.85}, "O20": {"Vzz_1e21_V_per_m2": 10.7, "asymmetry": 0.14, "isotope": "17O", "quadrupole_coupling_size_MHz": 6.63, "highest_NQR_line_MHz": 1.98}, "O21": {"Vzz_1e21_V_per_m2": 10.4, "asymmetry": 0.07, "isotope": "17O", "quadrupole_coupling_size_MHz": 6.45, "highest_NQR_line_MHz": 1.93}, "O22": {"Vzz_1e21_V_per_m2": 9.22, "asymmetry": 0.51, "isotope": "17O", "quadrupole_coupling_size_MHz": 5.71, "highest_NQR_line_MHz": 1.64}, "O23": {"Vzz_1e21_V_per_m2": 9.02, "asymmetry": 0.48, "isotope": "17O", "quadrupole_coupling_size_MHz": 5.58, "highest_NQR_line_MHz": 1.61}, "O24": {"Vzz_1e21_V_per_m2": 9.1, "asymmetry": 0.41, "isotope": "17O", "quadrupole_coupling_size_MHz": 5.63, "highest_NQR_line_MHz": 1.64}}}, "structure": {"cell": {"a": 8.319, "b": 8.613, "c": 8.599, "alpha": 60.48, "beta": 60.38, "gamma": 87.64}, "sites": [["Mg", "1a", -0.0012, 0.0026, -0.0065], ["Mn", "1a", 0.1919, 0.7808, 0.21], ["Mn", "1a", 0.2598, 0.1632, 0.4617], ["Mn", "1a", 0.3196, 0.4906, 0.7919], ["Mn", "1a", 0.7417, 0.6057, 0.5185], ["Mn", "1a", 0.8035, 0.9692, 0.7966], ["Cr", "1a", 0.6782, 0.281, 0.2157], ["P", "1a", 0.0082, 0.0964, 0.2954], ["P", "1a", 0.4763, 0.1731, 0.71], ["P", "1a", 0.5044, 0.5909, -0.0078], ["P", "1a", 0.526, 0.8964, 0.2776], ["P", "1a", 1.009, 0.393, 0.7107], ["P", "1a", 0.9893, 0.666, 0.0135], ["O", "1a", -0.0057, 0.8621, 0.8434], ["O", "1a", 0.0436, 0.2151, 0.704], ["O", "1a", 0.0115, 0.0674, 0.487], ["O", "1a", 0.1832, 0.2474, 0.0947], ["O", "1a", 0.1764, 0.635, 0.8881], ["O", "1a", 0.1932, 0.4827, 0.6669], ["O", "1a", 0.2779, 0.0418, 0.9013], ["O", "1a", 0.3271, 0.6507, 0.0941], ["O", "1a", 0.3609, 0.8425, 0.2679], ["O", "1a", 0.4828, 0.4021, 0.1751], ["O", "1a", 0.4843, 0.2022, 0.5147], ["O", "1a", 0.4953, 0.061, 0.3065], ["O", "1a", 0.5052, 0.3643, 0.6818], ["O", "1a", 0.5114, 0.5621, 0.8249], ["O", "1a", 0.5429, 0.7384, 0.4534], ["O", "1a", 0.6374, 0.0966, 0.732], ["O", "1a", 0.6914, 0.7284, 0.8741], ["O", "1a", 0.7213, 0.9594, 0.0658], ["O", "1a", 0.8196, 0.1268, 0.3174], ["O", "1a", 0.8364, 0.3332, 0.9288], ["O", "1a", 0.8128, 0.5104, 0.1472], ["O", "1a", 0.9773, 0.5279, 0.534], ["O", "1a", 0.986, 0.7167, 0.1688], ["O", "1a", 1.004, 0.909, 0.3028]], "relaxed_in": "r²SCAN+U (U = 1.7 eV on Mn and 1 eV on Cr)", "starting_structure": "a calculated one from the Materials Project"}, "ground_state": {"method": "r²SCAN+U", "program": "dft", "energy_above_hull_meV_per_atom": 47, "magnetic_order": "ferrimagnetic"}, "notes_on_the_results": {"notes": ["By Löwdin's projections, Mn2's d orbitals hold 5.17 electrons, and dxy + dx²−y² − (dxz + dyz)/2 − dz² is +0.03, with z along the axis of Vzz; Mn4's d orbitals hold 5.17 electrons, and dxy + dx²−y² − (dxz + dyz)/2 − dz² is −0.03, with z along the axis of Vzz; Mn5's d orbitals hold 4.95 electrons, and dxy + dx²−y² − (dxz + dyz)/2 − dz² is +0.44, with z along the axis of Vzz. These counts move charge from anions to cations, so they compare only between sites with like neighbours, and to about 0.03 electron. A positive imbalance makes Vzz more positive, but uneven p orbitals, which aren't counted, often outweigh it.", "Where the asymmetry is near 1, Vzz's sign and axis say little.", "The remaining notes are on the crystal's structure and ground state.", "The electrons with a U may settle in several states, and this is the lowest that a search found in this cell."]}, "run_times": {"this_property": ["r²SCAN+U single point with electric field gradients (37 atoms, 144 k-points, spin-polarised): 3.1 min on 16 vCPUs (AMD EPYC).", "r²SCAN+U single point (37 atoms, 144 k-points, spin-polarised): 6.5 min on 16 vCPUs (AMD EPYC).", "Together these used 2.5 vCPU-hours."]}}